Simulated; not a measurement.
{"formula": "ZrS3", "space_group": "P2_1/m", "property": "point defect", "of": {"defect": "Br on S's site", "site": ["S", "2e", 0.7375, 0.25, 0.4456]}, "method": {"name": "r²SCAN+rVV10 supercell at one k-point, searched from several starting structures in PBEsol, corrected for its size, and set against HSE06's band edges", "program": "VASP 6.6.1, with our DFT code for the band edges and the permittivity, and pydefect 0.10.1 for the correction", "known_error": "Twenty donors' levels were 0.15 eV from measured ones on average, but the seven deeper than 0.1 eV were 0.4 off and the worst 1.4; formation energies were 0.5 eV off for Schottky and Frenkel pairs, nearly all in halides, and a like calculation of neutral oxygen vacancies was 0.8 eV off."}, "notes": ["A DX centre isn't ruled out, since the search has missed that deep state of charge −1 in other such donors. Only the nearest neighbours are listed, so longer bonds may be left out.", "The remaining notes are on the crystal's structure and ground state.", "The gap in r²SCAN+rVV10 is typically 20 to 30% too narrow, by our tests."], "structure": {"cell": {"a": 5.147, "b": 3.637, "c": 9.014, "beta": 97.38}, "sites": [["Zr", "2e", 0.2153, 0.25, 0.3453], ["S", "2e", 0.0274, 0.25, 0.8285], ["S", "2e", 0.626, 0.25, 0.8317], ["S", "2e", 0.7375, 0.25, 0.4456]], "relaxed_in": "r²SCAN+rVV10", "starting_structure": "a calculated one from the Materials Project"}, "values": {"host_band_gap_eV": 1.98, "stable_charges": [1, 0], "transition_levels": [{"charges": "+1/0", "above_valence_band_eV": 1.86, "below_conduction_band_eV": 0.12, "kind": "shallow donor"}], "formation_energy_with_fermi_level_at_valence_band_top_eV": {"+1": -0.07, "0": 1.8}, "formation_energy_with_fermi_level_in_mid_gap_eV": 0.93, "growth_for_these_energies": {"favours_the_defect": "most", "chemical_potentials_from_elements_at_0_K_eV": {"Br": -1.08, "S": -0.37}, "in_equilibrium_with": ["Br₂ gas at 1000 K and 1 bar", "solid ZrS₂ from the Materials Project"]}}, "ground_state": {"method": "r²SCAN+rVV10", "program": "our DFT code", "energy_above_hull_meV_per_atom": 0, "magnetic_order": "none"}, "notes_on_the_results": {"notes": ["Charges from +1 to −1 were calculated, in a supercell of 48 atoms whose images lie 9.8 Å apart. There, at one mean-value k-point, away from Γ, VASP relaxed ten defect structures with PBEsol, and then, with r²SCAN+rVV10, the best at each charge that the defect held. A relaxation stops, often at its first step in the second functional, once it is predicted to gain under 4 meV more in the first or 8 meV in the second, and that gain is counted. One that runs out of steps may have up to 50 meV left. The size correction (after Kumagai and Oba) uses a static permittivity of 6.0 to 15.4 by axis. Of three sites it is on the one that is lowest at a charge of +1, by 0.60 and 0.65 eV in PBEsol. Its other charges were started only there, and on another site its levels may differ.", "Aligned by the mean electrostatic potential, HSE06's valence-band top lies 0.35 eV below r²SCAN+rVV10's, and its conduction-band bottom 0.19 eV above r²SCAN+rVV10's, whose gap is 1.44 eV with the supercell's settings. Unless it is said below, a deep level stays put while those edges move, so its depth changes by that edge's shift.", "The level (+1/0) is shallow: no deeper state of its electron was found by a search that began in PBEsol, and a hydrogen-like model with a calculated band mass of 0.8 free-electron masses binds it by roughly 0.12 eV.", "At a charge of +1, it has 4 Zr at 2.79 to 2.83 Å and 8 S at 3.31 to 3.40 Å, where S had 4 Zr at 2.61 to 2.73 Å and 8 S at 3.30 to 3.44 Å.", "Br₂ is taken as no richer than at 1000 K and 1 bar, and all else is at 0 K. With the Fermi level less than 0.07 eV above the valence-band top its energy is below zero, so it would form until it had pushed the Fermi level back."]}, "run_times": {"this_property": ["Our DFT code, r²SCAN single point, 2 runs (8 atoms): 8 s (60 k-points) and 21 s (210 k-points) on 4 vCPUs (Intel Xeon).", "Our DFT code, r²SCAN single point with band energies, 4 runs (8 atoms): from 9 s (60 k-points, bands at 125 k-points) to 20 s (120 k-points, bands at 4 k-points) on 4 vCPUs (Intel Xeon), summing to 58 s.", "Our DFT code, HSE06 single point with band energies (8 atoms, 96 k-points, bands at 3 k-points): 46 s on 16 vCPUs (AMD EPYC).", "Our DFT code, r²SCAN DFPT Γ-point phonons, permittivity and Born charges with their ground state (8 atoms, 96 k-points, 96-point k-mesh for the density and further k-points of its own for the field's response): 16 s on 16 vCPUs (AMD EPYC).", "pydefect, finite-size charge corrections, 9 runs: 2 to 3 s each on 4 vCPUs, summing to 19 s.", "Its runs, timed or not, include those on the perfect crystal, and any on an element, but not those behind its hull of competing phases."]}}